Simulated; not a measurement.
{"formula": "Nb2Te6I", "space_group": "P2_1/c", "property": "band gap", "method": {"name": "HSE06, without phonons or spin–orbit coupling, but for the values that name the coupling", "program": "dft", "known_error": "We have no test on such crystals, and in our tests on other compounds of early transition metals HSE06 was usually wider than the measured gap, mostly an edge of absorption, by 0.4 to 1.0 eV."}, "notes": ["The change that spin–orbit coupling makes to the gap is from HSE06 made self-consistent with it."], "caution": "The crystal's structure or ground state is in some doubt; see the notes after the results.", "structure": {"cell": {"a": 9.26, "b": 13.567, "c": 9.673, "beta": 112.33}, "sites": [["Nb", "4e", 0.0244, 0.0247, 0.3686], ["Nb", "4e", 0.3252, 0.5073, 0.3711], ["Te", "4e", 0.0454, 0.0675, 0.9119], ["Te", "4e", 0.1249, 0.6909, 0.2729], ["Te", "4e", 0.1506, 0.1424, 0.6416], ["Te", "4e", 0.2585, 0.6018, 0.0889], ["Te", "4e", 0.4161, 0.5897, 0.6623], ["Te", "4e", 0.4564, 0.1662, 0.0311], ["I", "4e", 0.313, 0.0837, 0.3463]], "relaxed_in": "r²SCAN+rVV10", "starting_structure": "a calculated one from the Materials Project"}, "values": {"band_gap_eV": 1.03, "gap_type": "direct", "valence_top_at": "Γ", "conduction_bottom_at": "Γ", "least_direct_gap_eV": 1.03, "band_gap_with_spin_orbit_eV": 0.93, "least_direct_gap_with_spin_orbit_eV": 0.93}, "ground_state": {"method": "r²SCAN+rVV10", "program": "dft", "energy_above_hull_meV_per_atom": 0, "band_gap_eV": 0.66, "band_gap_with_spin_orbit_eV": 0.6, "magnetic_order": "none"}, "notes_on_the_results": {"notes": ["The coupling changes the ground state's gap by at most a third, and on average narrows its direct gaps by under a third of the least one, so the bands are taken not to be inverted by it.", "The remaining notes are on the crystal's structure and ground state.", "The ground state's band edges weren't searched for again with spin–orbit coupling, so its gap with that may be too wide."]}, "run_times": {"this_property": ["HSE06 single point with band energies, 2 runs (36 atoms): 2.0 min (12 k-points, bands at 3 k-points) and 2.5 min (4 k-points, bands at 9 k-points) on 32 vCPUs (Intel Xeon).", "HSE06 single point, 2 runs (36 atoms): 50 s (4 k-points) and 79 s (12 k-points) on 32 vCPUs (Intel Xeon).", "HSE06+SOC single point (36 atoms, 12 k-points): 12 min on 32 vCPUs (Intel Xeon).", "Together these used 9.8 vCPU-hours."]}}